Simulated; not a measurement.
{"formula": "CaMg2Ga2N4", "space_group": "Cm", "property": "band gap under pressure", "method": {"name": "r²SCAN, from cells of slightly less and more volume with the shape and atoms relaxed, at 0 K", "program": "dft", "known_error": "In our tests of r²SCAN on nine mostly stiff crystals without moments, the gap's dE/d ln V was on average 1.0 eV from the measured one and its dE/dP 7 meV per GPa, though a soft crystal's error per GPa can be many times that."}, "notes": ["The remaining notes are on the crystal's structure and ground state.", "The gap in r²SCAN is typically 20 to 30% too narrow, by our tests."], "values": {"gap_slope_with_pressure_meV_per_GPa": 41.6, "gap_slope_with_log_volume_eV": -5.36, "least_direct_gap_slope_with_log_volume_eV": -5.56, "hydrostatic_bulk_modulus_GPa": 129}, "structure": {"cell": {"a": 11.35, "b": 3.291, "c": 8.157, "beta": 132.48}, "sites": [["Ca", "2a", 0, 0, 0], ["Mg", "2a", 0.2049, 0, 0.8536], ["Mg", "2a", 0.6699, 0, 0.4882], ["Ga", "2a", 0.4126, 0, 0.6173], ["Ga", "2a", 0.8525, 0, 0.2175], ["N", "2a", 0.2808, 0, 0.6911], ["N", "2a", 0.4386, 0, 0.1908], ["N", "2a", 0.6272, 0, 0.9137], ["N", "2a", 0.8484, 0, 0.4473]], "relaxed_in": "r²SCAN", "starting_structure": "a calculated one, made by putting other elements into a structure from the Materials Project or the Crystallography Open Database and relaxing it with the learned potential PET-OMat"}, "ground_state": {"method": "r²SCAN", "program": "dft", "energy_above_hull_meV_per_atom": 14, "band_gap_eV": 2.18, "magnetic_order": "none"}, "notes_on_the_results": {"notes": ["With 2% less and more volume (steps of 0.02 in ln V), and the shape and atoms relaxed, the pressure changes by +2.68 and −2.47 GPa, which is a bulk modulus of 129 GPa. Each 1% of volume changes a by 0.34%, b by 0.31% and c by 0.28%, and the angles too.", "The r²SCAN gap changes by +104 meV when squeezed and by −111 meV when stretched, so dE/d ln V is −5.36 eV and dE/dP is 41.6 meV per GPa.", "The least direct gap changes by +112 meV when squeezed and by −111 meV when stretched, so its dE/d ln V is −5.56 eV and its dE/dP is 43.2 meV per GPa."]}, "run_times": {"this_property": ["r²SCAN relaxation in a fixed cell, 9 runs (9 atoms, 375 k-points): from 11 s (3 steps) to 33 s (5 steps) on 16 vCPUs (AMD EPYC), summing to 2.8 min.", "r²SCAN single point with band energies, 3 runs (9 atoms, 81 k-points): from 11 s (bands at 64 k-points) to 16 s (bands at 84 k-points) on 4 vCPUs (AMD EPYC), summing to 39 s.", "Together these used 48 vCPU-minutes."]}}